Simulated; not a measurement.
{"formula": "Cs2AgCeI6", "space_group": "Fm-3m", "property": "magnetic ground state among collinear orders", "method": {"name": "r²SCAN+U (U = 1 eV on Ce)", "program": "dft", "known_error": "On oxides and halides of Ce and uranium we have tested it on only two measured magnets, which are too few to give its error."}, "notes": ["The moments are spins alone, and a site's is that within a sphere whose radius is about 0.4 of its atom's shortest bond.", "The values with spin–orbit coupling rest on a further run, with no atom moved and the spins started along c. All the others leave it out. A small change in Ce's spin doesn't show that the coupling matters little.", "The electrons with a U may settle in several states, and this is the lowest that a search found in this cell. The moment on Ce is the spin alone, without the orbital moment, which opposes the spin and is usually larger.", "In our tests on UO₂, CeO₂ and CeF₃, the gap in r²SCAN+U was about 1 to 3 eV too narrow (against the measured gaps in Chen and Kaltsoyannis, J. Phys. Chem. C 126, 11426, 2022; Lukens et al., Chemical Science, 2023; and Itoh et al., Journal of Luminescence, 2009)."], "caution": "Some of these results are doubtful; see the notes after them.", "values": {"magnetic_order": "ferromagnetic", "kind_of_order_is_decided_in_this_method": false, "net_moment_μB_per_formula_unit": 1.0, "magnetisation_T": 0.025, "site_moments_μB": {"Ce": 1.03}, "with_spin_orbit": {"sizes_of_spin_moments_μB": {"Ce": 1.02}, "net_spin_moment_μB_per_formula_unit": 0.99}, "without_it_on_the_same_k_points": {"sizes_of_spin_moments_μB": {"Ce": 1.03}, "net_spin_moment_μB_per_formula_unit": 1.0}, "list_of_orders": [{"order": "spins opposed in 2/3 of the Ce–Ce pairs at 8.69 Å", "energy_meV_per_magnetic_atom": -0.3}, {"order": "spins opposed in half of the Ce–Ce pairs at 8.69 Å", "energy_meV_per_magnetic_atom": -0.2}, {"order": "parallel spins", "energy_meV_per_magnetic_atom": 0}, {"order": "no moments", "energy_meV_per_magnetic_atom": 986}]}, "structure": {"cell": {"a": 12.291}, "sites": [["Cs", "8c", 0.25, 0.25, 0.25], ["Ag", "4a", 0, 0, 0], ["Ce", "4b", 0.5, 0.5, 0.5], ["I", "24e", 0.2459, 0, 0]], "relaxed_in": "r²SCAN+U (U = 1 eV on Ce)", "starting_structure": "a calculated one from the Materials Project"}, "ground_state": {"method": "r²SCAN+U", "program": "dft", "energy_above_hull_meV_per_atom": 18}, "notes_on_the_results": {"notes": ["By their coarse meshes of k-points, the list's energies can be several meV off.", "The magnetic order is undecided, since the lowest states are too close to rank with confidence. One of them has opposed spins and no net moment, and the values are for another. The spins lie 8.7 Å or more apart and hardly couple, so they would be paramagnetic at all but the lowest temperatures.", "No state is clearly lower than this one, of those found from four collinear starts. The list's distances and energies, per Ce, are from rougher runs with fewer k-points, on the structure relaxed from parallel spins. With the full k-points, and relaxed only where that promised a gain, the best other state lies 0.2 meV per Ce lower. That is so slight that parallel spins are shown by convention. In the list, the state at +986 is a metal."]}}